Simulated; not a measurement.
{"material": "Sc3Ni4Ge4", "space_group": "Immm (71)", "method": "Plane-wave PAW DFT in our DFT code, on a perfect, fully ordered crystal, which may really be disordered, or stable only at another pressure or temperature. The main method, r²SCAN, relaxed it at 0 K within its space group, and searched its primitive cell for a lower electronic or magnetic state. Its Fermi surface is in r²SCAN, PBEsol, LAK (the meta-GGA of Lebeda, Aschebrock and Kümmel), HSE06 and r²SCAN with spin–orbit coupling, all from that structure and any moments, with no further search. Spin–orbit coupling is left out unless it's named. The interpolated bands were cut into sheets at a row of energies, for a thermal mean at 295 K, and Chambers's formula was summed over the electrons' semiclassical orbits on them, without magnetic breakdown. Except in any section on phonons, the scattering isn't calculated. Every state is assumed to have either the same mean free path λ or the same relaxation time, whose size then cancels from the weak-field Hall coefficient. In r²SCAN, PBEsol, LAK and r²SCAN with spin–orbit coupling the sheets are the program's coarser ones, since the run with the usual ones failed. The Hall tensors for assumed scattering in r²SCAN, PBEsol, LAK and r²SCAN with spin–orbit coupling, at 295 K, and any bands' parts of them, come instead from further runs, in which our own code summed the weak-field limit of Chambers's formula over the sheets' triangles, with no orbits. Those sheets were cut at the usual accuracy.", "definitions": "The Hall tensor R is that of E = (R B) × J, and is negative for electrons. Its mean is a third of its trace. The Hall density is 1/|eR|, from that mean, and counts the carriers only for a single round pocket. ρλ is the resistivity times an equal path, and its mean is that of the mean conductivity. The Hall mobility is the size of the mean R over the mean resistivity, so in an anisotropic metal it mixes directions. It's left out where the anisotropy is extreme, or puts it above the mobility for every choice of axes. The ballistic conductance is per area of the named plane. x lies along a, y in the plane of a and b, and z at right angles to both.", "tests": "Our tests, as shares of a Hall tensor's largest component (or of 0.5e-10 m³/C, if that is more), for assumed scattering: in the main method, finer meshes and sheets moved about 4,000 metals' tensors at 0 K by a median 0.3%, about one in 100 by over 10%, and the worst by 56%. Our own sum over the triangles stands in for the orbits where the usual sheets failed, where ρλ differs over tenfold between directions, or where the tensors at 0 and 295 K lie very far apart. In PBEsol, VASP with BoltzTraP2 repeated 131 cells of up to 8 atoms within a median 2.5% for equal paths and 5% for equal times, though a tenth were over about 20% off, and the worst 73%. The finer settings moved the mean transverse magnetoresistance at 100 T nm by a median 0.3% of itself and up to 20%, where it's over 0.001%. HSE06's k-mesh is twice as coarse as the others', and neither it nor the phonons' meshes were tested.", "lab_check": "Our Hall coefficients missed their lab check, which was fixed beforehand for equal paths. In 15 nonmagnetic compounds at room temperature, two of them silicides and none an aluminide, the main method's differed from the measured ones by a median 59%, with one sign wrong, and 5 of 14 elements' signs were wrong too. For equal times the compounds' differed by 57%, with no sign wrong. With the phonons' own scattering they differed by 39%, with no sign wrong, in the 14 that gave a value. Most of the measurements are of films or were read off figures, and three doubtful ones were left out. Other studies of three of our worst misses, which we looked for only afterwards, differ from those used by up to tenfold and lie nearer to ours, so these figures may overstate our errors up to twofold.", "doubts": ["Some of these results are doubtful; see the notes after them."], "with_the_phonons'_scattering": "Its phonons weren't calculated, so its stability is unchecked too.", "Hall_coefficient_at_295_K_for_assumed_scattering_1e-10_m3_C": {"r²SCAN": {"equal_mean_free_paths": {"field along a": 1.16, "field along b": 1.74, "field along c": 0.518, "mean": 1.14}, "equal_relaxation_times": {"field along a": 3.02, "field along b": 2.25, "field along c": 1.59, "mean": 2.29}}, "PBEsol": {"equal_mean_free_paths": {"field along a": 1.17, "field along b": 1.62, "field along c": 0.218, "mean": 1.0}, "equal_relaxation_times": {"field along a": 3.27, "field along b": 2.12, "field along c": 0.046, "mean": 1.81}}, "LAK": {"equal_mean_free_paths": {"field along a": 2.07, "field along b": 1.86, "field along c": 0.64, "mean": 1.52}, "equal_relaxation_times": {"field along a": 4.4, "field along b": 2.47, "field along c": 2.35, "mean": 3.07}}, "HSE06": {"equal_mean_free_paths": {"field along a": -1.87, "field along b": 0.524, "field along c": -0.402, "mean": -0.584}, "equal_relaxation_times": {"field along a": 1.64, "field along b": 0.992, "field along c": 3.07, "mean": 1.9}}, "r²SCAN with spin–orbit coupling": {"equal_mean_free_paths": {"field along a": 1.47, "field along b": 1.96, "field along c": 0.602, "mean": 1.34}, "equal_relaxation_times": {"field along a": 3.23, "field along b": 2.46, "field along c": 1.46, "mean": 2.38}}}, "its_mean_for_equal_paths": {"sign": "The methods disagree on its sign.", "range_across_methods_1e-10_m3_C": 2.1, "as_percent_of_their_mean_size": 190.0, "equal_times_give_the_opposite_sign_in": ["HSE06"]}, "from_that_mean": {"r²SCAN": {"sign": "as of holes", "Hall_density_1e22_per_cm3": 5.48, "Hall_density_per_atom": 0.818, "Hall_mobility_for_each_nm_of_path_cm2_V_s": 0.497}, "PBEsol": {"sign": "as of holes", "Hall_density_1e22_per_cm3": 6.22, "Hall_density_per_atom": 0.929, "Hall_mobility_for_each_nm_of_path_cm2_V_s": 0.468}, "LAK": {"sign": "as of holes", "Hall_density_1e22_per_cm3": 4.1, "Hall_density_per_atom": 0.612, "Hall_mobility_for_each_nm_of_path_cm2_V_s": 0.621}, "r²SCAN with spin–orbit coupling": {"sign": "as of holes", "Hall_density_1e22_per_cm3": 4.65, "Hall_density_per_atom": 0.694, "Hall_mobility_for_each_nm_of_path_cm2_V_s": 0.578}}, "by_band_in_r²SCAN_for_equal_paths": {"about": "The bands near the Fermi level, upwards in energy, but for those with next to no part. Two that a screw axis sticks together on a face of the zone count as one.", "bands": [{"percent_of_the_conductivity": 30.6, "part_of_the_mean_Hall_coefficient_1e-10_m3_C": 6.53}, {"percent_of_the_conductivity": 56.7, "part_of_the_mean_Hall_coefficient_1e-10_m3_C": -2.58}, {"percent_of_the_conductivity": 12.8, "part_of_the_mean_Hall_coefficient_1e-10_m3_C": -2.81}]}, "magnetoresistance": {"about": "The rise of the resistivity in a field, in % and to no finer than 0.001, for equal paths. It depends only on the field times the path. A mean is over fields and currents along x, y and z. These values have no lab check.", "transverse_mean": {"r²SCAN": {"100 T nm": 2.8, "1000 T nm": 65.0}, "PBEsol": {"100 T nm": 2.9, "1000 T nm": 66.0}, "LAK": {"100 T nm": 3.0, "1000 T nm": 68.0}, "HSE06": {"100 T nm": 3.1, "1000 T nm": 62.0}, "r²SCAN with spin–orbit coupling": {"100 T nm": 2.7, "1000 T nm": 65.0}}, "longitudinal_mean": {"r²SCAN": {"100 T nm": 1.3, "1000 T nm": 24.0}, "PBEsol": {"100 T nm": 1.4, "1000 T nm": 25.0}, "LAK": {"100 T nm": 1.5, "1000 T nm": 26.0}, "HSE06": {"100 T nm": 1.5, "1000 T nm": 27.0}, "r²SCAN with spin–orbit coupling": {"100 T nm": 1.2, "1000 T nm": 23.0}}, "in_r²SCAN_at_100_T_nm": {"field along x": {"current along x": 0.96, "current along y": 2.5, "current along z": 3.0}, "field along y": {"current along x": 2.4, "current along y": 1.5, "current along z": 2.7}, "field along z": {"current along x": 1.9, "current along y": 4.1, "current along z": 1.5}}}, "Fermi_surface": {"r²SCAN": {"rho_lambda_1e-16_ohm_m2": {"along a": 17.3, "along b": 32.8, "along c": 23.4, "mean": 22.9}, "mean_speed_1e5_m_s": 3.34, "ballistic_conductance_1e15_S_m2": {"(001)": 0.309, "(100)": 0.387, "(010)": 0.263, "(110)": 0.363, "(101)": 0.382, "(011)": 0.28, "(111)": 0.359}}, "PBEsol": {"rho_lambda_1e-16_ohm_m2": {"along a": 16.2, "along b": 31.6, "along c": 21.3, "mean": 21.4}, "mean_speed_1e5_m_s": 3.08, "ballistic_conductance_1e15_S_m2": {"(001)": 0.337, "(100)": 0.416, "(010)": 0.276, "(110)": 0.386, "(101)": 0.41, "(011)": 0.297, "(111)": 0.382}}, "LAK": {"rho_lambda_1e-16_ohm_m2": {"along a": 17.6, "along b": 36.7, "along c": 26.2, "mean": 24.5}, "mean_speed_1e5_m_s": 3.46, "ballistic_conductance_1e15_S_m2": {"(001)": 0.282, "(100)": 0.377, "(010)": 0.24, "(110)": 0.349, "(101)": 0.37, "(011)": 0.255, "(111)": 0.344}}, "HSE06": {"rho_lambda_1e-16_ohm_m2": {"along a": 19.0, "along b": 36.5, "along c": 33.6, "mean": 27.3}, "mean_speed_1e5_m_s": 4.72, "ballistic_conductance_1e15_S_m2": {"(001)": 0.231, "(100)": 0.342, "(010)": 0.231, "(110)": 0.321, "(101)": 0.336, "(011)": 0.236, "(111)": 0.314}}, "r²SCAN with spin–orbit coupling": {"rho_lambda_1e-16_ohm_m2": {"along a": 17.5, "along b": 33.5, "along c": 23.7, "mean": 23.2}, "mean_speed_1e5_m_s": 3.3, "ballistic_conductance_1e15_S_m2": {"(001)": 0.306, "(100)": 0.383, "(010)": 0.259, "(110)": 0.359, "(101)": 0.378, "(011)": 0.276, "(111)": 0.355}}}, "at_0_K": {"Hall_coefficient_1e-10_m3_C": {"r²SCAN": {"equal_mean_free_paths": {"field along a": 1.7, "field along b": 1.93, "field along c": 2.77, "mean": 2.13}, "equal_relaxation_times": {"field along a": 3.83, "field along b": 2.52, "field along c": 2.96, "mean": 3.1}}}, "largest_change_of_a_component_with_finer_meshes_and_sheets_in_r²SCAN": {"equal_mean_free_paths": {"1e-10_m3_C": 0.038, "percent_of_the_largest_component": 1.4}, "equal_relaxation_times": {"1e-10_m3_C": 0.02, "percent_of_the_largest_component": 0.5}}}, "copper_calculated_likewise": {"Hall_coefficient_at_295_K_1e-10_m3_C": {"with_the_phonons'_scattering": {"r²SCAN": -0.399, "PBEsol": -0.389, "RPBE": -0.477}, "equal_mean_free_paths": {"r²SCAN": -0.357, "PBEsol": -0.358, "LAK": -0.35, "HSE06": -0.375}, "equal_relaxation_times": {"r²SCAN": -0.452, "PBEsol": -0.453, "LAK": -0.444, "HSE06": -0.472}}, "transverse_magnetoresistance_at_100_T_nm_percent": {"r²SCAN": 0.027, "PBEsol": 0.027, "LAK": 0.027, "HSE06": 0.028}}, "structure_in_r²SCAN": {"conventional_cell": {"lengths_A": [3.8917, 6.5723, 12.8394], "angles_deg": [90.0, 90.0, 90.0]}, "primitive_vectors_A": [[-1.9458, 3.2862, 6.4197], [1.9458, -3.2862, 6.4197], [1.9458, 3.2862, -6.4197]], "fractional_sites": [["Sc", 0.0, 0.0, 0.0], ["Sc", 0.3731, 0.8731, 0.5], ["Sc", 0.6269, 0.1269, 0.5], ["Ni", 0.6255, 0.322, 0.3035], ["Ni", 0.0185, 0.322, 0.6965], ["Ni", 0.9815, 0.678, 0.3035], ["Ni", 0.3745, 0.678, 0.6965], ["Ge", 0.6954, 0.5, 0.1954], ["Ge", 0.3046, 0.5, 0.8046], ["Ge", 0.2189, 0.2189, 0.0], ["Ge", 0.7811, 0.7811, 0.0]]}, "notes_on_the_results": {"doubts": ["In HSE06 the program warned of a possible lower state, with a gap or unpaired spins, though true metals can get that warning too. None was searched for.", "In r²SCAN its bands' parts of the mean Hall coefficient for equal paths nearly cancel, so unequal scattering could change even its sign.", "In r²SCAN, PBEsol, LAK and r²SCAN with spin–orbit coupling the Hall tensor's terms change sharply with energy, which our row of energies may not resolve, so at 295 K it may be 10% off or more."]}, "run_times": ["relaxation of the crystal in our DFT code, with no result as it ran out of memory: 590 s on 32 vCPUs (AMD EPYC).", "r²SCAN relaxation of the crystal, with a search for lower electronic states, in our DFT code (11 atoms): 115 s on one H100.", "r²SCAN Fermi sheets at 295 K, with their orbits in a magnetic field, in our DFT code, in which at least one calculation stopped for want of memory: 152 s on 16 vCPUs (AMD EPYC).", "r²SCAN Fermi sheets at 295 K, with their orbits in a magnetic field, in our DFT code (11 atoms): 127 s on 16 vCPUs (Intel Xeon).", "r²SCAN Fermi sheets at 0 K, with their orbits in a magnetic field, in our DFT code, 2 runs (11 atoms): 117 to 333 s each on 16 vCPUs (AMD EPYC 9755, Intel Xeon).", "PBEsol Fermi sheets at 295 K, with their orbits in a magnetic field, in our DFT code, in which at least one calculation stopped for want of memory: 265 s on 16 vCPUs (AMD EPYC).", "PBEsol Fermi sheets at 295 K, with their orbits in a magnetic field, in our DFT code (11 atoms): 113 s on 16 vCPUs (Intel Xeon).", "LAK Fermi sheets at 295 K, with their orbits in a magnetic field, in our DFT code, in which at least one calculation stopped for want of memory: 154 s on 16 vCPUs (AMD EPYC).", "LAK Fermi sheets at 295 K, with their orbits in a magnetic field, in our DFT code (11 atoms): 150 s on 16 vCPUs (AMD EPYC 9755).", "HSE06 Fermi sheets at 295 K, with their orbits in a magnetic field, in our DFT code (11 atoms): 465 s on 16 vCPUs (AMD EPYC).", "r²SCAN with spin–orbit coupling Fermi sheets at 295 K, with their orbits in a magnetic field, in our DFT code, in which at least one calculation stopped for want of memory: 907 s on 16 vCPUs (Intel Xeon).", "r²SCAN with spin–orbit coupling Fermi sheets at 295 K, with their orbits in a magnetic field, in our DFT code (11 atoms): 172 s on 16 vCPUs (AMD EPYC).", "r²SCAN Fermi sheets at 295 K, for the sum over their triangles, in our DFT code (11 atoms): 354 s on 16 vCPUs (AMD EPYC).", "PBEsol Fermi sheets at 295 K, for the sum over their triangles, in our DFT code (11 atoms): 289 s on 16 vCPUs (AMD EPYC).", "LAK Fermi sheets at 295 K, for the sum over their triangles, in our DFT code (11 atoms): 1,103 s on 16 vCPUs (Intel Xeon).", "r²SCAN with spin–orbit coupling Fermi sheets at 295 K, for the sum over their triangles, in our DFT code, in which at least one calculation stopped for want of memory: 280 s on 16 vCPUs (Intel Xeon).", "r²SCAN with spin–orbit coupling Fermi sheets at 295 K, for the sum over their triangles, in our DFT code (11 atoms): 867 s on 32 vCPUs (AMD EPYC)."]}